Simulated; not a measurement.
{"formula": "ZrW2O8", "space_group": "P2_13", "property": "the band gap in the modified Becke–Johnson potential, a semilocal stand-in for a hybrid", "method": {"name": "the mBJ potential, starting from the crystal as relaxed in r²SCAN", "program": "VASP 6.6.1", "in_general": "Tran and Blaha's potential (2009) is made for gaps. It is self-consistent on the ground state's structure and magnetic order, without spin–orbit coupling. In our tests against measured gaps, it erred by 0.2 eV without bias for 29 common s–p semiconductors, where r²SCAN was 0.55 too low. mBJ averaged 0.7 too low for wide-gap insulators, 0.4 for empty d shells and 1.3 for copper(I). Open d shells can be far off. VASP gives the potential and its levels, and our own scripts find the band edges."}, "values": {"band_gap_in_mBJ_in_eV": null, "excess_of_the_least_direct_gap_over_the_band_gap_in_mBJ_in_eV": null}, "structure": {"cell": {"a": 9.21}, "sites": [["Zr", "4a", 0.2516, 0.2516, 0.2516], ["W", "4a", 0.5914, 0.5914, 0.5914], ["W", "4a", 0.8497, 0.8497, 0.8497], ["O", "4a", 0.484, 0.484, 0.484], ["O", "4a", 0.7409, 0.7409, 0.7409], ["O", "12b", 0.036, 0.8064, 0.8166], ["O", "12b", 0.0442, 0.3036, 0.188]], "relaxed_in": "r²SCAN", "starting_structure": "a measured one from the Crystallography Open Database"}, "notes_on_the_results": {"notes": ["Band gap in mBJ, by VASP, on the structure that r²SCAN gave: not settled, since the electrons did not reach self-consistency. VASP's last run ended with a residual of 0.0724 in the density, where under 0.02 is needed."]}, "run_times": {"this_calculation": ["VASP, mBJ ground state and band-edge search, with its SCF unconverged, 2 runs (44 atoms, 3×3×3 k-mesh): 15 to 33 min each on 16 vCPUs (AMD EPYC)."]}}